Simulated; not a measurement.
{"formula": "Lu3Ga5O12", "space_group": "Ia-3d", "property": "point defect", "of": {"defect": "interstitial O"}, "method": {"name": "HSE06 supercell at one k-point, with the atoms held where r²SCAN left them after a search in PBEsol, and corrected for its size", "program": "VASP 6.6.1, with our DFT code for the band gap and the permittivities, and pydefect 0.10.1 for the correction"}, "notes": ["Each charge's spin was chosen at a k-point that splits degenerate levels, and in PBEsol unless another came close there, so a higher one may be the true one. Only its likeliest places were calculated, so a lower one may have been missed. Only the nearest neighbours are listed, so longer bonds may be left out.", "The remaining notes are on the crystal's structure and ground state.", "The gap in r²SCAN is typically 20 to 30% too narrow, by our tests."], "caution": "Some of these results are doubtful; see the notes after them.", "values": {"host_band_gap_eV": 5.2, "stable_charges": [2, 1, 0, -2], "transition_levels": [{"charges": "+2/+1", "above_valence_band_eV": 0.22, "below_conduction_band_eV": 4.99}, {"charges": "+1/0", "above_valence_band_eV": 0.92, "below_conduction_band_eV": 4.28}, {"charges": "0/-2", "above_valence_band_eV": 3.44, "below_conduction_band_eV": 1.77}]}, "structure": {"cell": {"a": 12.172}, "sites": [["Lu", "24c", 0.125, 0, 0.25], ["Ga", "16a", 0, 0, 0], ["Ga", "24d", 0.375, 0, 0.25], ["O", "96h", 0.0266, 0.0569, 0.6505]], "relaxed_in": "r²SCAN", "starting_structure": "a calculated one from the Materials Project"}, "ground_state": {"method": "r²SCAN", "program": "our DFT code", "energy_above_hull_meV_per_atom": 0, "magnetic_order": "none"}, "notes_on_the_results": {"notes": ["Charges from +2 to −2 were calculated, in a supercell of 80 atoms whose images lie 10.5 Å apart. There, at one mean-value k-point, away from Γ, VASP relaxed 18 defect structures with PBEsol, and then, with r²SCAN, the best at each charge that the defect held. A relaxation stops, often at its first step in the second functional, once it is predicted to gain under 4 meV more in the first or 8 meV in the second, and that gain is counted. One that runs out of steps may have up to 50 meV left. The size correction (after Kumagai and Oba) uses a static permittivity of 13.2.", "VASP then ran HSE06 on five of the defect's structures and on the perfect cell, with the atoms held. Those are the states that were stable in r²SCAN or might become so, and the hybrid hasn't tested any other charge. The valence-band top is the perfect cell's highest level, moved by r²SCAN's step from its k-point to the true top, and the gap of 5.2 eV is HSE06's by our DFT code.", "As the Fermi level rises through the gap, the defect's charge goes from +2 to +1, then 0, then −2. (+2/+1) lies 0.22 eV above the valence-band top and 4.99 eV below the conduction-band bottom. (+1/0) lies 0.92 eV above the valence-band top and 4.28 eV below the conduction-band bottom. (0/−2) lies 3.44 eV above the valence-band top and 1.77 eV below the conduction-band bottom. It takes more than one electron at once (negative U), and there the charge −1 lies 0.34 eV higher.", "Counting from the valence-band top, the study from r²SCAN's energies, in the same gap, has (+2/+1) at 0.17 eV; (+1/0) at 1.13 eV; (0/−2) at 3.32 eV.", "At a charge of −2, it has 3 Ga at 1.88 to 1.98 Å, 1 Lu at 2.18 Å and 1 O at 2.26 Å. At a charge of 0, it has 1 O at 1.49 Å, and one O atom has moved 0.8 Å away from it. At a charge of +1, with one unpaired electron and 87% of the atoms' spin on three O, it has 1 O at 1.43 Å. At a charge of +2, it has 1 O at 1.37 Å, and one Ga atom has moved 1.0 Å away from it.", "At a charge of +2, HSE06 leaves a force of 1.4 eV/Å, net of any in the perfect cell, on an atom, so that state might gain up to some tenths of an eV by relaxing.", "That near the valence-band top, and at so high a charge, (+2/+1) may not lie in the gap at all, given the error of the correction for the cell's size.", "In the study in r²SCAN, the last hole at a charge of +2 is bound hardly more deeply, if at all, than one that traps itself in the perfect crystal, which gains 0.48 eV with its self-interaction avoided. So it may belong or pass to the host, and that charge may not be stable. HSE06 often makes so wide a gap too narrow, by a few tenths of an eV or, in the widest, by over 2 eV, so levels may lie further from one edge or both than is given, and one just inside the true gap may be missed."], "on_the_method": {"known_error": "This sort of defect wasn't checked systematically, but donors' levels deeper than 0.1 eV were 0.3 eV from measured ones on average, and anion vacancies' 0.5 eV."}}, "run_times": {"this_property": ["Our DFT code, r²SCAN single point (80 atoms, 3×3×3 k-mesh): 17 s on 16 vCPUs (AMD EPYC).", "Our DFT code, HSE06 single point (80 atoms, 2×2×2 k-mesh): 3.9 min on 32 vCPUs (AMD EPYC).", "Our DFT code, r²SCAN single point with band energies (80 atoms, 3×3×3 k-mesh, bands at 4 k-points): 20 s on 16 vCPUs (AMD EPYC).", "Our DFT code, r²SCAN DFPT Γ-point phonons, permittivity and Born charges with their ground state (80 atoms, 3×3×3 k-mesh, further k-points of its own for the field's response): 8.7 min on 16 vCPUs (AMD EPYC).", "pydefect, finite-size charge corrections, 19 runs: 2 to 4 s each on 4 vCPUs, summing to 42 s.", "Its runs, timed or not, include those on the perfect crystal, and the semilocal search for the defect's structures."]}}